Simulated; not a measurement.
{"material": "I4/mcm Mo₅Si₃(101) on C2/m Nb₆C₅(11-1)", "family": "joints between two conductors", "design": {"substrate": "Nb6C5", "film": "Mo5Si3", "fit": 1}, "method": "One abrupt interface between two stoichiometric slabs in vacuum, at 0 K, with the film strained to the substrate. Indices are on the axes of each space group's standard setting. Each crystal was relaxed beforehand in r²SCAN+rVV10 in VASP. The learned potential PET-MAD ranked its faces and endings, and with D3 chose the arrangement, and but for magnetic metals and some other magnets set the film's thinning and inner displacements and each slab's far face, which DFT holds as they are. r²SCAN+rVV10 in our DFT code (PAW, 480 eV, dipole correction) relaxed up to 6 Å on each side of the interface, and the same atoms of each slab alone, for up to three pairs of endings. The values are those of the pair with the highest work of separation less the cost of its two cuts, which is the potential's less what the bare slabs gain in DFT.", "check_against_measurements": {"summary": "The works were compared with published values for 30 pairs. The 6 pairs of solid elements, whose values rest on estimated surface energies, were 0.27 J/m² off (root mean square), but the 24 of a metal on a carbide, nitride or boride, mostly measured as liquid drops and then raised by 28% (the median by which the solid metals' calculated surface energies exceed their liquids' measured surface tensions), were 1.3 J/m² too high on average, and their differences hardly beat predicting none (1.15 against 1.26 J/m²). The work functions of 41 faces, nearly all of elements, were 0.31 eV off, and 0.11 eV too low on average. Works between other compounds, and the distance, are unchecked. About a fifth of the library was added after this comparison: most of its magnets, ordered alloys and semimetals, every crystal of over 24 atoms, and those with Pr, Nd or a noble gas.", "properties": {"work of separation": {"bar": "missed, with an error in a change of 1.18 J/m², against a bar of 0.45 and 1.44 for predicting no change", "least_change_taken_as_resolved": "1.45 J/m²"}, "contact potential": {"bar": "missed, with an error in a change of 0.41 eV, against a bar of 0.30 and 0.82 for predicting no change", "least_change_taken_as_resolved": "0.45 eV"}}}, "warnings": ["Nothing tests how far the two crystals would react in time, or whether this interface could be grown. Other faces, endings or oxygen contents can give very different values."], "substrate": {"formula": "Nb6C5", "space_group": "C2/m", "lattice_lengths_A": [5.478, 9.474, 5.469], "face": "(11-1)", "cells_in_the_ending": 1, "outer_planes_before_relaxing": "Nb₂, C₂ at 0.7 Å, Nb₂ at 1.3 Å, C₂ at 2.0 Å", "on_the_relaxed_bare_face": "each element's outermost atom lies at a depth of 0.0 Å for Nb and 0.4 Å for C", "bare_work_function_eV": 3.63}, "film": {"formula": "Mo5Si3", "space_group": "I4/mcm", "lattice_lengths_A": [9.634, 9.634, 4.892], "face": "(101)", "cells_in_the_ending": 1, "outer_planes_before_relaxing": "Mo, Mo at 0.7 Å, MoSi at 1.2 Å, Mo₂Si at 1.5 Å", "on_the_relaxed_bare_face": "each element's outermost atom lies at a depth of 0.0 Å for Mo and 0.6 Å for Si", "note": "The lattice lengths are the unstrained crystal's, and the bare levels the strained film's.", "bare_work_function_eV": 4.23}, "fit": "2 cells of Mo₅Si₃(101) on 3 of Nb₆C₅(11-1), with [1-1-1] along [112], in 99.1 Å² and 195 atoms; the film is strained by −1.8% and −3.0% in the plane and +2.1% along its normal", "values": {"work_of_separation_J_per_m2": 4.69, "shortest_distance_across_A": 2.04, "contact_potential_eV": 0.6}, "standard_errors": {"work_of_separation_J_per_m2": 0.1, "contact_potential_eV": 0.4, "shortest_distance_across_A": 0.07}, "definitions": {"work_of_separation_J_per_m2": "The energy to part the interface into two relaxed slabs, with the film still strained.", "shortest_distance_across_A": "The shortest distance between an atom of the substrate and one of the film.", "contact_potential_eV": "The film's work function less the substrate's, on the bare faces that join.", "standard_errors": "Rough allowances for tied endings, a field in a slab, charge in r²SCAN's bands or a semimetal's gap on the k-mesh. They aren't statistical, and leave out the method's own error."}, "search": ["the learned potential PET-MAD, with D3's dispersion, relaxed 96 placings of 6 pairs of endings, and has a work of separation of 4.90 J/m² for this one", "Nb₆C₅ ends, before relaxing and in one cell of its face, in Nb₂, C₂ at 0.7 Å, Nb₂ at 1.3 Å, C₂ at 2.0 Å", "Mo₅Si₃ ends, before relaxing and in one cell of its face, in Mo, Mo at 0.7 Å, MoSi at 1.2 Å, Mo₂Si at 1.5 Å"], "other_endings": ["in the same DFT with Mo₅Si₃ ending in Mo, MoSi at 0.5 Å, Mo₂Si at 0.8 Å, Si at 1.1 Å, which ranks 0.03 J/m² behind: contact potential +0.95 eV and work of separation 4.51 J/m², with a bare work function of 4.58 eV for Mo₅Si₃ and Mo–C nearest across (its joined cell's furthest atom, of Mo, moved 0.44 Å)", "in the same DFT with Nb₆C₅ ending in C, Nb₂ at 0.7 Å, C₂ at 1.4 Å, Nb₂ at 2.0 Å, which ranks 0.20 J/m² behind: contact potential −0.19 eV and work of separation 4.48 J/m², with a bare work function of 4.42 eV for Nb₆C₅ and Si–C nearest across (its joined cell's furthest atom, of Mo, moved 1.16 Å)", "another pair of endings ties with the first, in this ranking or in the potential's alone, so its values could have come first"], "bonding": "shortest distance across 2.04 Å (Mo–C, the film's atom first); contacts within 1.17 times their covalent radii and 0.7 Å of both atoms' shortest: Mo–C 6.1 per nm² at 2.04–2.67 Å, Si–Nb 9.1 per nm² at 2.62–3.18 Å, Mo–Nb 13.1 per nm² at 2.71–3.37 Å", "structure": {"cell_A": [[3.652, 6.035, 0.0], [-12.763, 6.035, 0.0], [0.0, 0.0, 38.4]], "symbols": "C Nb Nb C C Nb Nb C C Nb Nb C Nb Nb C C Nb Nb C C Nb Nb C Nb Nb C C Nb Nb C C Nb Nb C Nb Nb C C Nb Nb C C Nb Nb C Nb Nb C C Nb Nb C C Nb Nb C Nb Nb C C Nb Nb C C Nb Nb C Nb Nb C C Nb Nb C C Nb Nb C Nb Nb C C Nb Nb C C Nb Nb C Nb Nb C C Nb Nb C C Nb Nb Si Mo Mo Si Mo Si Mo Mo Si Mo Mo Si Mo Si Mo Mo Si Mo Mo Si Mo Si Mo Mo Si Mo Mo Si Mo Si Mo Mo Si Mo Mo Si Mo Si Mo Mo Si Mo Mo Si Mo Si Mo Mo Si Mo Mo Si Mo Si Mo Mo Si Mo Mo Si Mo Si Mo Mo Si Mo Mo Si Mo Si Mo Mo Si Mo Mo Si Mo Si Mo Mo Si Mo Mo Si Mo Si Mo Mo Si Mo Mo Si Mo Si Mo Mo", "substrate_atoms": 99, "positions_from_the_learned_potential_A": [[-7.94, 10.73, 6.78], [-5.35, 6.51, 7.48], [-6.29, 9.68, 7.53], [-9.08, 5.49, 8.01], [-4.51, 8.47, 7.93], [-7.2, 4.37, 8.46], [-2.81, 7.37, 8.81], [-7.27, 9.32, 9.34], [-6.34, 6.29, 9.34], [-5.5, 8.16, 10.03], [-10.1, 5.21, 10.1], [-3.61, 7.13, 10.71], [-8.09, 9.04, 11.39], [-7.23, 6.08, 11.44], [-6.37, 7.95, 12.07], [-7.26, 10.97, 12.08], [-4.49, 6.87, 12.63], [-5.5, 9.85, 12.85], [-8.2, 5.75, 13.42], [-3.62, 8.78, 13.43], [-8.23, 10.65, 14.04], [-7.36, 7.69, 14.08], [-6.37, 9.6, 14.78], [-9.02, 5.46, 15.46], [-4.52, 8.56, 15.47], [-7.3, 4.38, 16.13], [-2.72, 7.42, 16.12], [-7.26, 9.35, 16.71], [-6.44, 6.32, 16.98], [-5.57, 8.22, 17.57], [-10.02, 5.2, 17.53], [-3.73, 7.17, 18.0], [-8.29, 4.03, 18.09], [-0.65, 4.7, 6.78], [-10.82, 6.51, 7.48], [1.0, 3.65, 7.53], [1.86, 5.49, 8.01], [-9.98, 8.47, 7.93], [-9.02, 10.41, 8.46], [-8.28, 7.37, 8.81], [0.02, 3.29, 9.34], [-11.81, 6.29, 9.34], [-10.97, 8.16, 10.03], [0.85, 5.21, 10.1], [-9.09, 7.13, 10.71], [-0.8, 3.0, 11.39], [-12.7, 6.08, 11.44], [0.92, 1.91, 12.07], [0.03, 4.94, 12.08], [-9.97, 6.87, 12.63], [1.79, 3.82, 12.85], [2.74, 5.76, 13.42], [-9.07, 8.78, 13.39], [-0.94, 4.6, 14.02], [-0.07, 1.66, 14.09], [0.91, 3.57, 14.77], [1.91, 5.49, 15.43], [-9.98, 8.55, 15.44], [-9.12, 10.43, 16.1], [-8.18, 7.4, 16.08], [0.03, 3.33, 16.73], [-11.87, 6.28, 16.87], [-10.88, 8.26, 17.33], [0.83, 5.21, 17.55], [-9.11, 7.11, 17.98], [-10.12, 10.2, 18.03], [-6.12, 4.7, 6.78], [0.12, 6.51, 7.48], [-4.47, 3.65, 7.53], [-3.61, 5.49, 8.01], [-2.69, 2.44, 7.93], [-1.73, 4.37, 8.46], [-0.99, 1.34, 8.81], [-5.45, 3.29, 9.34], [-0.87, 6.29, 9.34], [-3.68, 2.13, 10.03], [-4.62, 5.21, 10.1], [-1.79, 1.09, 10.71], [-6.27, 3.0, 11.39], [-1.76, 6.08, 11.44], [-0.9, 7.95, 12.07], [-5.44, 4.94, 12.08], [0.98, 6.87, 12.63], [-3.68, 3.82, 12.85], [-2.72, 5.76, 13.38], [-1.8, 2.74, 13.42], [-6.42, 4.61, 14.04], [-1.89, 7.69, 14.08], [-4.55, 3.57, 14.77], [-3.54, 5.49, 15.42], [-2.68, 2.5, 15.47], [-1.81, 4.39, 16.07], [-0.89, 1.36, 16.14], [-5.42, 3.3, 16.71], [-0.91, 6.32, 16.83], [-3.63, 2.19, 17.53], [-4.49, 5.26, 17.32], [-1.88, 1.02, 18.05], [-2.73, 4.09, 18.01], [-3.36, 5.74, 31.62], [-2.09, 3.6, 31.33], [-5.54, 6.83, 31.35], [-4.16, 2.22, 31.46], [-3.05, 8.17, 31.06], [-6.98, 4.63, 31.05], [-1.08, 5.95, 30.54], [-4.71, 4.3, 29.97], [1.2, 5.56, 29.56], [-2.68, 1.97, 29.25], [-0.13, 3.42, 29.17], [-1.5, 8.0, 29.14], [-3.62, 6.6, 29.0], [-2.48, 4.43, 28.81], [-6.93, 3.63, 28.39], [-0.82, 5.99, 27.72], [-5.25, 5.19, 27.31], [-4.1, 3.03, 27.06], [-1.18, 3.16, 26.94], [-2.55, 7.69, 26.93], [-5.07, 7.67, 26.82], [1.1, 7.11, 26.58], [-3.05, 5.32, 26.17], [-6.7, 3.7, 25.5], [-0.82, 4.94, 25.11], [-1.05, 7.39, 24.85], [-2.2, 2.85, 24.72], [-3.56, 7.38, 24.72], [-5.66, 6.0, 24.61], [-4.49, 3.81, 24.36], [1.09, 6.06, 23.98], [-2.8, 5.39, 23.31], [-7.32, 4.62, 22.88], [-2.47, 8.45, 22.66], [-3.25, 2.54, 22.44], [-4.59, 7.08, 22.56], [-0.71, 4.09, 22.44], [-0.93, 6.56, 22.02], [-5.08, 4.68, 21.87], [1.34, 6.14, 21.11], [-2.91, 4.18, 20.62], [-3.04, 6.62, 20.58], [-4.22, 2.07, 19.61], [-5.52, 6.86, 20.33], [-1.19, 2.44, 20.28], [-2.88, 9.05, 19.95], [-0.79, 5.44, 19.47], [-5.11, 4.82, 19.19], [-9.74, 8.75, 31.62], [-8.47, 6.62, 31.33], [0.84, 3.81, 31.35], [-10.54, 5.24, 31.46], [-9.43, 11.19, 31.06], [-0.6, 1.61, 31.05], [-7.46, 8.97, 30.54], [-11.1, 7.32, 29.97], [-5.18, 8.57, 29.56], [-9.06, 4.99, 29.25], [-6.51, 6.44, 29.17], [-7.89, 11.02, 29.14], [-10.01, 9.62, 29.0], [-8.86, 7.44, 28.81], [-0.55, 0.61, 28.39], [-7.2, 9.0, 27.72], [1.13, 2.18, 27.31], [-10.48, 6.04, 27.06], [-7.56, 6.18, 26.94], [-8.93, 10.71, 26.93], [1.32, 4.65, 26.82], [-5.28, 10.13, 26.58], [-9.44, 8.34, 26.17], [-0.32, 0.69, 25.5], [-7.2, 7.95, 25.11], [-7.44, 10.41, 24.85], [-8.58, 5.87, 24.72], [-9.95, 10.4, 24.72], [0.72, 2.98, 24.61], [-10.87, 6.83, 24.36], [-5.3, 9.08, 23.98], [-9.19, 8.41, 23.32], [-0.94, 1.6, 22.89], [-8.85, 11.48, 22.67], [-9.63, 5.56, 22.43], [1.79, 4.06, 22.56], [-7.09, 7.11, 22.43], [-7.31, 9.58, 22.03], [-11.46, 7.7, 21.87], [-5.06, 9.16, 21.11], [-9.31, 7.2, 20.6], [-9.43, 9.65, 20.6], [-10.61, 5.07, 19.6], [0.85, 3.85, 20.34], [-7.57, 5.48, 20.26], [3.5, 6.02, 19.87], [-7.17, 8.45, 19.51], [-11.51, 7.86, 19.19]], "relaxed_positions_A": [[-7.94, 10.73, 6.78], [-5.35, 6.51, 7.48], [-6.29, 9.68, 7.53], [-9.08, 5.49, 8.01], [-4.51, 8.47, 7.93], [-7.2, 4.37, 8.46], [-2.81, 7.37, 8.81], [-7.27, 9.32, 9.34], [-6.34, 6.29, 9.34], [-5.5, 8.16, 10.03], [-10.1, 5.21, 10.1], [-3.61, 7.13, 10.71], [-8.09, 9.04, 11.39], [-7.23, 6.08, 11.44], [-6.37, 7.95, 12.07], [-7.26, 10.97, 12.08], [-4.49, 6.87, 12.63], [-5.5, 9.85, 12.85], [-8.2, 5.75, 13.42], [-3.62, 8.78, 13.41], [-8.24, 10.64, 14.03], [-7.38, 7.67, 14.07], [-6.38, 9.59, 14.77], [-9.02, 5.46, 15.46], [-4.53, 8.54, 15.46], [-7.32, 4.37, 16.13], [-2.74, 7.41, 16.13], [-7.27, 9.32, 16.72], [-6.46, 6.31, 16.97], [-5.55, 8.21, 17.52], [-10.03, 5.2, 17.51], [-3.77, 7.15, 18.01], [-8.31, 4.03, 18.1], [-0.65, 4.7, 6.78], [-10.82, 6.51, 7.48], [1.0, 3.65, 7.53], [1.86, 5.49, 8.01], [-9.98, 8.47, 7.93], [-9.02, 10.41, 8.46], [-8.28, 7.37, 8.81], [0.02, 3.29, 9.34], [-11.81, 6.29, 9.34], [-10.97, 8.16, 10.03], [0.85, 5.21, 10.1], [-9.09, 7.13, 10.71], [-0.8, 3.0, 11.39], [-12.7, 6.08, 11.44], [0.92, 1.91, 12.07], [0.03, 4.94, 12.08], [-9.97, 6.87, 12.63], [1.79, 3.82, 12.85], [2.74, 5.75, 13.41], [-9.08, 8.79, 13.39], [-0.96, 4.6, 14.02], [-0.09, 1.64, 14.07], [0.9, 3.56, 14.76], [1.92, 5.48, 15.42], [-9.98, 8.55, 15.45], [-9.13, 10.41, 16.11], [-8.21, 7.39, 16.09], [0.03, 3.31, 16.7], [-11.91, 6.28, 16.88], [-10.9, 8.25, 17.33], [0.84, 5.19, 17.49], [-9.16, 7.11, 17.99], [-10.16, 10.18, 18.06], [-6.12, 4.7, 6.78], [0.12, 6.51, 7.48], [-4.47, 3.65, 7.53], [-3.61, 5.49, 8.01], [-2.69, 2.44, 7.93], [-1.73, 4.37, 8.46], [-0.99, 1.34, 8.81], [-5.45, 3.29, 9.34], [-0.87, 6.29, 9.34], [-3.68, 2.13, 10.03], [-4.62, 5.21, 10.1], [-1.79, 1.09, 10.71], [-6.27, 3.0, 11.39], [-1.76, 6.08, 11.44], [-0.9, 7.95, 12.07], [-5.44, 4.94, 12.08], [0.98, 6.87, 12.63], [-3.68, 3.82, 12.85], [-2.72, 5.75, 13.4], [-1.8, 2.74, 13.42], [-6.44, 4.6, 14.02], [-1.91, 7.68, 14.07], [-4.57, 3.57, 14.76], [-3.56, 5.48, 15.43], [-2.69, 2.5, 15.48], [-1.84, 4.38, 16.07], [-0.92, 1.35, 16.13], [-5.44, 3.29, 16.7], [-0.94, 6.29, 16.84], [-3.65, 2.18, 17.5], [-4.51, 5.24, 17.33], [-1.93, 1.01, 18.04], [-2.76, 4.09, 18.03], [-3.39, 5.75, 31.68], [-2.12, 3.61, 31.39], [-5.57, 6.84, 31.41], [-4.18, 2.23, 31.51], [-3.08, 8.19, 31.12], [-7.01, 4.64, 31.11], [-1.11, 5.96, 30.6], [-4.74, 4.32, 30.03], [1.18, 5.57, 29.62], [-2.71, 1.98, 29.31], [-0.16, 3.43, 29.23], [-1.53, 8.02, 29.2], [-3.65, 6.62, 29.06], [-2.51, 4.44, 28.87], [-6.96, 3.65, 28.45], [-0.85, 6.0, 27.78], [-5.28, 5.21, 27.36], [-4.13, 3.04, 27.12], [-1.21, 3.18, 26.99], [-2.57, 7.7, 26.99], [-5.09, 7.69, 26.88], [1.07, 7.13, 26.63], [-3.08, 5.34, 26.23], [-6.73, 3.72, 25.56], [-0.85, 4.95, 25.17], [-1.08, 7.4, 24.91], [-2.23, 2.87, 24.78], [-3.59, 7.39, 24.78], [-5.69, 6.02, 24.67], [-4.51, 3.83, 24.41], [1.05, 6.07, 24.05], [-2.82, 5.42, 23.35], [-7.36, 4.66, 22.93], [-2.51, 8.48, 22.7], [-3.29, 2.56, 22.48], [-4.62, 7.09, 22.59], [-0.74, 4.14, 22.46], [-0.95, 6.6, 22.05], [-5.11, 4.7, 21.92], [1.33, 6.15, 21.15], [-2.98, 4.18, 20.64], [-3.05, 6.61, 20.62], [-4.25, 2.02, 19.57], [-5.54, 6.89, 20.35], [-1.23, 2.44, 20.3], [-2.9, 9.03, 19.96], [-0.85, 5.47, 19.54], [-5.16, 4.82, 19.22], [-9.77, 8.77, 31.68], [-8.5, 6.63, 31.39], [0.81, 3.82, 31.41], [-10.57, 5.25, 31.51], [-9.46, 11.21, 31.12], [-0.63, 1.63, 31.11], [-7.49, 8.98, 30.6], [-11.12, 7.33, 30.03], [-5.21, 8.59, 29.62], [-9.09, 5.0, 29.31], [-6.54, 6.45, 29.23], [-7.91, 11.04, 29.2], [-10.03, 9.64, 29.06], [-8.89, 7.46, 28.87], [-0.57, 0.63, 28.45], [-7.23, 9.02, 27.78], [1.1, 2.19, 27.36], [-10.51, 6.06, 27.12], [-7.59, 6.19, 26.99], [-8.96, 10.72, 26.99], [1.29, 4.67, 26.88], [-5.31, 10.14, 26.63], [-9.46, 8.36, 26.23], [-0.35, 0.7, 25.56], [-7.23, 7.97, 25.17], [-7.46, 10.42, 24.91], [-8.61, 5.88, 24.78], [-9.97, 10.41, 24.78], [0.69, 2.99, 24.68], [-10.89, 6.85, 24.41], [-5.33, 9.09, 24.05], [-9.2, 8.44, 23.35], [-0.98, 1.63, 22.94], [-8.89, 11.5, 22.71], [-9.67, 5.58, 22.47], [1.77, 4.08, 22.61], [-7.13, 7.16, 22.44], [-7.35, 9.62, 22.04], [-11.48, 7.72, 21.93], [-5.08, 9.17, 21.16], [-9.38, 7.2, 20.62], [-9.43, 9.63, 20.63], [-10.64, 5.06, 19.57], [0.83, 3.87, 20.41], [-7.6, 5.49, 20.27], [3.47, 6.01, 19.88], [-7.23, 8.48, 19.56], [-11.59, 7.89, 19.22]], "largest_force_eV_per_A": 0.042}, "run_times": ["structure search with the learned potential PET-MAD and D3 (195 atoms): 892 s on 16 vCPUs (AMD EPYC).", "r²SCAN+rVV10 relaxation of a slab in our DFT code, 7 runs (96 to 195 atoms): 129 to 473 s each on 16 vCPUs (AMD EPYC, Intel Xeon).", "r²SCAN+rVV10 single point of a slab in our DFT code, 7 runs (96 to 195 atoms): 78 to 417 s each on 16 vCPUs (Intel Xeon)."]}